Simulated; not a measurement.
{"formula": "TlPuGeO5", "space_group": "P-1", "property": "magnetic ground state among collinear orders", "method": {"name": "r²SCAN", "program": "dft", "known_error": "On compounds of Ce, Yb and the actinides in our tests, it told rightly whether a magnet has a net moment or is an antiferromagnet in 29 of 41, and gave moments to 30 of 43 that have no magnetic order."}, "notes": ["The moments are spins alone, and a site's is that within a sphere whose radius is about 0.4 of its atom's shortest bond.", "A label such as Pu2 counts that element's sites, in the structure's order.", "The values with spin–orbit coupling rest on a further run, with no atom moved and the spins started along c. All the others leave it out. A small change in an actinide's spin doesn't show that the coupling matters little.", "A partly filled 5f shell has several states in r²SCAN, and a calculation can end in one that is up to 0.1 eV per atom above the lowest, with another gap and another ranking of the magnetic orders. An order of the 5f electrons can distort a crystal far more here than it really does: in our tests it strained a cubic one by 3.5%.", "The moments on plutonium are the spins alone, without the orbital moment, which opposes the spin and is usually as large or larger. The real moments on plutonium, and their order, may be quite different, or they may vanish.", "r²SCAN puts the filled 5f levels of plutonium too high and the empty ones too low, so the real gap may be much wider than r²SCAN's, as it was by 1.5 to 2 eV in our tests of three dioxides."], "caution": "Some of these results are doubtful; see the notes after them.", "structure": {"cell": {"a": 5.853, "b": 6.227, "c": 7.822, "alpha": 111.79, "beta": 99.17, "gamma": 105.53}, "sites": [["Tl", "2i", 0.3524, 0.6688, 0.1939], ["Pu", "1a", 0, 0, 0], ["Pu", "1b", 0, 0, 0.5], ["Ge", "2i", 0.3151, 0.6783, 0.6969], ["O", "2i", 0.0183, 0.1348, 0.7834], ["O", "2i", 0.0942, 0.7018, 0.8291], ["O", "2i", 0.2602, 0.3638, 0.5628], ["O", "2i", 0.2912, 0.8449, 0.5604], ["O", "2i", 0.3884, 0.1921, 0.1363]], "relaxed_in": "r²SCAN", "starting_structure": "a calculated one from the Alexandria database"}, "values": {"magnetic_order": "ferromagnetic", "kind_of_order_is_decided_in_this_method": true, "net_moment_μB_per_formula_unit": 3.0, "magnetisation_T": 0.29, "site_moments_μB": {"Pu2": 2.75, "Pu1": 2.76, "O1": -0.12, "O2": -0.04, "O3": -0.03}, "with_spin_orbit": {"sizes_of_spin_moments_μB": {"Pu": 2.57}, "net_spin_moment_μB_per_formula_unit": 2.85}, "without_it_on_the_same_k_points": {"sizes_of_spin_moments_μB": {"Pu": 2.76}, "net_spin_moment_μB_per_formula_unit": 3.0}, "list_of_orders_from_another_structure_or_filling": [{"order": "parallel spins", "energy_meV_per_magnetic_atom": 0}, {"order": "spins opposed in none of the Pu–Pu pairs at 3.96 Å and half at 6.13 Å", "energy_meV_per_magnetic_atom": 2.7}, {"order": "spins opposed in none of the Pu–Pu pairs at 3.96 Å and 3/4 at 6.13 Å", "energy_meV_per_magnetic_atom": 3.3}, {"order": "spins opposed in none of the Pu–Pu pairs at 3.96 Å and all at 6.13 Å", "energy_meV_per_magnetic_atom": 5.1}, {"order": "spins opposed in all of the Pu–Pu pairs at 3.96 Å and half at 6.13 Å", "energy_meV_per_magnetic_atom": 10.7}]}, "ground_state": {"method": "r²SCAN", "program": "dft", "energy_above_hull_meV_per_atom": 92}, "notes_on_the_results": {"notes": ["By their coarse meshes of k-points, the list's energies can be several meV off.", "The runs in the list of orders had another structure, spin state or filling of the orbitals than the ground state, so their energies don't measure the coupling of its spins.", "The crystal's relaxation began in space group C2/c with 16 atoms in the primitive cell, and didn't keep that symmetry.", "This is the lowest state found from 11 collinear starts. The list's distances and energies, per Pu, are from rougher runs with fewer k-points, on the structure to which parallel spins first relaxed. One opposed order ends in a cell of another shape, which differs from this one by a strain of up to 14%, and lies 3.0 meV per Pu above this state. That isn't a coupling of the spins. The list leaves out further states, from +6.1 up.", "Parallel spins gain 145 meV per Pu by a distortion that changes the crystal's symmetry, to which an opposed order led. Much of that gain may come from another filling of the f orbitals, and not from the atoms' moves."]}}